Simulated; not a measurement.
{"formula": "IrIn6Ge2", "space_group": "P-62m", "property": "Mössbauer parameters", "of": {"nucleus": "193Ir"}, "method": {"name": "r²SCAN", "program": "dft", "known_error": "These runs use's own PAW data, which differ from the ground state's."}, "notes": ["Spin–orbit coupling is left out, which can move the gradients at and beside Ir and In. In our tests it moved some heavy elements' by next to nothing, and Bi's in Bi₂Se₃ by over half."], "values": {"sites": {"Ir": {"isomer_shift_mm_per_s": -0.31, "quadrupole_splitting_mm_per_s": 1.21, "Vzz_1e21_V_per_m2": 7.84, "asymmetry": 0, "Vzz_axis": "along c"}}}, "structure": {"cell": {"a": 7.42, "c": 4.172}, "sites": [["Ir", "1a", 0, 0, 0], ["In", "3f", 0.3795, 0, 0], ["In", "3g", 0.7476, 0, 0.5], ["Ge", "2d", "1/3", "2/3", 0.5]], "relaxed_in": "r²SCAN", "starting_structure": "a calculated one from the Alexandria database"}, "ground_state": {"method": "r²SCAN", "program": "dft", "energy_above_hull_meV_per_atom": 95, "magnetic_order": "none"}, "notes_on_the_results": {"notes": ["The parameters are for atoms at rest. Velocities are for the γ ray of 73 keV. The splitting has the sign of eQVzz, for the ground level's tabulated quadrupole moment Q of +751 mb (Stone, IAEA, INDC(NDS)-0833, 2021).", "By Löwdin's projections in the DFT code, Ir's d orbitals hold 8.23 electrons, and dxy + dx²−y² − (dxz + dyz)/2 − dz² is −0.02, with z along the axis of Vzz. These counts move charge from anions to cations, so they compare only between sites with like neighbours, and to about 0.03 electron. A positive imbalance makes Vzz more positive, but uneven p orbitals, which aren't counted, often outweigh it.", "The isomer shift is against Ir metal, from the density at the nucleus by a straight line that is fitted to the measured shifts of 7 sites. So few sites make the known error itself unsure, and five of them are complex ions, which we calculated in salts of our own choice."]}, "run_times": {"this_property": ["r²SCAN single point with electric field gradients (9 atoms, 2,420 k-points): 2.6 min on 4 vCPUs (Intel Xeon).", "r²SCAN single point with electric field gradients on a coarser k-mesh as a check (9 atoms, 1,215 k-points): 47 s on 4 vCPUs (Intel Xeon).", "r²SCAN single point (9 atoms, 588 k-points): 57 s on 4 vCPUs (Intel Xeon).", "Together these used 17 vCPU-minutes."]}}